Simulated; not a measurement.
{"material": "amorphous SiO₂/largely crystalline HfO₂ with an oxide layer of 75% Mo and 25% Ta", "family": "dipole layers between amorphous silica and largely crystalline hafnia", "design": {"dopant": "Ta", "codopant": "Mo", "share": 75}, "added_cations_1e14_per_cm2": {"Mo": 5.44, "Ta": 1.81}, "method": "Learned potentials made this structure. NEP89 quenched the two films, and PET-MAD relaxed them, and then, with every mass set to 25 u, melted the middle of the stack at 5000 K, held it at 3200 K for 4.5 ps, cooled it to 1400 K in 9 ps and then to 100 K, and relaxed it. r²SCAN at 500 eV (PAW, Γ point, dipole correction) then relaxed it for up to 12 steps, towards 0.12 eV/Å. Atoms tagged 0 stayed where the potentials put them, and those tagged 2 moved as one body. The undoped stacks' and crystalline oxides' values were calculated beforehand in the DFT code, with the same PAW files. A threshold shift is the vacuum step of a blank, which is the same stack with a layer of HfO₂, less this stack's.", "check_against_measurements": "This method missed its check: for six elements, differences between mean shifts were 0.32 V off, where 0.25 was allowed and predicting no change gives 0.44. That supports a large change's direction, and not its size. The other quantities are unchecked. No measured shift was compared for Mo.", "limits": "There is no silicon channel, gate metal or fixed charge, and the layer was put at the interface by hand. The potentials have no explicit long-range electrostatics. PET-MAD's energies favour large dipoles more than r²SCAN's do, so it probably exaggerates differences between layers. The slab's free faces can set its gap. The melt's height is fixed by an assumed volume for each oxide, which the added thickness mostly repeats.", "note": "This is one small glass. Its step scatters from glass to glass by 0.6 to 1.2 V, depending on the layer, so only the mean of many is a prediction. A state's shares are as the DFT code divides it among the atoms, and another division would give other shares.", "zero_of_the_shifts": "The blank only adds HfO₂ to HfO₂, which should shift nothing, yet its vacuum step lies 0.26 ± 0.05 V from that of the stack with no layer, for an unknown cause. So the zero of these shifts is unsure by about that much, and those from the blank were mostly more negative than the measured ones.", "threshold_shift_of_all_cells_V": {"mean": -0.42, "standard_error": 0.08, "cells": 127, "mean_from_the_stack_with_no_layer": -0.156}, "r2SCAN": {"vacuum_step_hafnia_less_silica_eV": -1.816, "slab_gap_eV": 1.9, "highest_filled_state_shares": {"Si": 0.0, "O": 0.95, "Hf": 0.05, "Mo": 0.0, "Ta": 0.0}, "lowest_empty_state_shares": {"Si": 0.0, "O": 0.37, "Hf": 0.01, "Mo": 0.61, "Ta": 0.01}, "threshold_shift_V": 0.033, "largest_force_left_eV_per_angstrom": 0.115, "dopants": {"Mo": {"effective_coordination_number": 4.06, "oxygen_bond_angstrom": 1.798, "share_of_its_oxygens_on_Si": 0.0, "share_of_its_oxygens_on_Hf": 0.41}, "Ta": {"effective_coordination_number": 4.7, "oxygen_bond_angstrom": 1.907, "share_of_its_oxygens_on_Si": 0.11, "share_of_its_oxygens_on_Hf": 0.33}}, "Si_O_Si_bridges": 46, "oxygens_on_one_Si": 4, "O_O_bonds": 0}, "structure_from_the_learned_potentials": {"cell_angstrom": [10.5, 10.5, 31.0], "elements": "Si Si Si O O Si O Si O O O O O Si O Si O Si O O O Si O O Si O O O O O Si Si Si O Si Si O Si O O O O Si O Si O O O O O Si Si O O O Si Si O O O Si O O Si O O O O O O O O O O Hf O Hf Hf Hf O O Hf O O O O O O Hf Hf O Hf Hf O O Hf Hf O O Hf Hf Hf O O O Hf O Hf O Hf Hf O O O O O Hf O O Hf O O O O O O O O O O Hf O O O O O Hf O O Hf O O O Hf O O O O O O O Mo O Mo Mo Ta O Mo O O O O Ta O O Mo Mo O O O O O O O O", "tags": "0111111110000101010111011111001000110011111001111100000000010000100101112111222211211221122121221212212121112212111211221111212112112221212222211111111111111111111111111111111", "positions_angstrom": [[6.223, 4.49, 6.725], [6.081, 4.348, 9.82], [8.455, 2.769, 10.606], [3.606, 2.177, 12.509], [8.911, 6.039, 12.337], [1.695, 5.478, 10.706], [0.825, 5.133, 9.405], [10.294, 6.89, 12.374], [0.972, 5.785, 12.148], [4.187, 0.811, 6.074], [7.568, 8.087, 6.176], [6.368, 3.982, 8.253], [7.666, 4.291, 5.977], [4.782, 6.008, 13.425], [9.73, 7.758, 7.657], [4.588, 0.918, 12.22], [4.166, 2.169, 8.268], [7.501, 0.737, 12.405], [9.373, 4.705, 7.911], [1.422, 9.767, 14.965], [4.171, 5.654, 18.549], [3.844, 8.634, 11.934], [4.89, 8.663, 6.529], [7.549, 2.052, 17.187], [7.454, 6.724, 12.459], [5.492, 5.85, 9.907], [7.228, 7.476, 11.045], [7.196, 10.392, 11.038], [3.679, 10.112, 8.368], [10.27, 10.38, 7.385], [7.503, 0.19, 9.463], [9.988, 9.17, 8.399], [6.169, 7.696, 6.985], [6.127, 0.39, 8.55], [5.96, 7.393, 10.06], [3.839, 3.635, 11.82], [9.416, 6.224, 5.628], [9.2, 7.764, 6.122], [9.942, 3.272, 10.313], [2.63, 4.196, 10.923], [4.247, 9.947, 12.809], [10.499, 7.892, 11.085], [1.422, 8.258, 10.369], [8.571, 9.499, 9.076], [10.389, 3.931, 8.924], [4.799, 8.346, 10.653], [8.156, 1.679, 9.429], [7.517, 4.081, 10.51], [2.321, 6.897, 10.19], [7.402, 7.729, 13.714], [9.216, 4.729, 6.281], [3.746, 9.859, 6.748], [6.428, 7.874, 8.608], [5.076, 3.48, 6.119], [2.205, 9.547, 6.207], [0.645, 10.102, 6.052], [0.906, 2.618, 6.382], [0.977, 9.071, 9.019], [0.717, 1.18, 5.58], [5.069, 3.48, 10.755], [3.995, 2.358, 6.648], [5.842, 6.102, 6.687], [2.51, 2.918, 6.256], [4.596, 0.791, 9.031], [4.496, 0.78, 10.607], [0.59, 2.769, 8.002], [10.373, 3.712, 5.705], [2.372, 9.078, 11.393], [10.183, 8.895, 5.356], [6.2, 5.735, 12.686], [6.034, 1.271, 12.862], [3.978, 7.327, 12.895], [9.785, 4.649, 23.821], [2.855, 9.079, 19.893], [8.11, 4.884, 20.214], [2.788, 4.236, 20.419], [1.036, 0.514, 24.114], [6.285, 8.423, 25.211], [2.781, 3.176, 25.214], [6.285, 9.896, 23.822], [4.662, 3.313, 21.7], [9.713, 2.159, 21.495], [6.284, 1.924, 23.629], [1.115, 0.844, 21.918], [8.077, 6.0, 21.987], [4.533, 1.88, 25.586], [1.034, 1.884, 25.587], [4.554, 0.73, 21.886], [6.294, 2.141, 21.587], [9.784, 3.178, 25.214], [2.786, 9.899, 23.828], [9.987, 7.354, 21.537], [6.281, 3.175, 25.213], [5.934, 7.127, 17.28], [1.034, 7.132, 25.587], [9.788, 8.427, 25.216], [1.093, 10.054, 20.288], [2.785, 1.927, 23.628], [0.879, 8.398, 17.282], [4.534, 0.513, 24.113], [4.532, 5.761, 24.107], [8.079, 9.961, 20.246], [6.288, 7.173, 23.624], [4.706, 6.211, 21.922], [8.03, 1.88, 25.585], [8.748, 8.828, 14.554], [6.449, 6.11, 20.009], [2.732, 2.396, 21.566], [8.035, 7.13, 25.58], [1.034, 5.766, 24.111], [6.452, 7.34, 21.576], [1.03, 4.327, 25.64], [6.231, 3.606, 19.653], [7.772, 9.266, 18.314], [0.907, 3.274, 21.691], [4.533, 4.321, 25.635], [0.809, 4.727, 20.197], [9.703, 6.108, 19.929], [9.79, 1.929, 23.63], [2.785, 8.425, 25.214], [8.119, 4.886, 18.007], [1.052, 5.464, 18.077], [8.242, 8.5, 21.546], [7.908, 0.749, 21.94], [8.033, 4.322, 25.636], [7.912, 3.329, 21.643], [9.787, 9.899, 23.827], [0.854, 5.877, 21.886], [9.659, 3.538, 19.926], [6.284, 4.646, 23.822], [4.4, 10.162, 20.117], [1.425, 2.995, 18.728], [4.536, 7.128, 25.58], [2.783, 7.176, 23.627], [9.795, 7.178, 23.628], [6.526, 9.398, 15.676], [8.033, 5.761, 24.109], [2.797, 1.156, 19.908], [2.781, 4.649, 23.825], [8.034, 0.511, 24.114], [4.536, 9.57, 25.638], [8.033, 9.571, 25.639], [1.037, 9.575, 25.644], [4.638, 4.976, 20.402], [8.317, 10.408, 13.502], [5.01, 6.147, 15.017], [0.667, 5.539, 15.335], [10.214, 7.851, 13.682], [3.249, 0.408, 16.65], [5.856, 3.929, 16.961], [1.927, 2.619, 16.282], [2.111, 9.482, 16.457], [3.098, 4.819, 16.284], [2.288, 1.779, 17.82], [9.382, 8.748, 17.562], [6.002, 2.36, 18.268], [9.934, 8.837, 19.453], [8.348, 3.737, 16.695], [3.675, 8.389, 16.203], [3.972, 4.664, 13.064], [5.972, 9.043, 20.64], [8.378, 2.052, 12.04], [4.797, 5.448, 16.812], [9.432, 9.983, 16.313], [0.79, 8.76, 21.672], [5.413, 8.752, 16.803], [1.263, 4.587, 16.573], [6.366, 1.061, 19.719], [9.707, 0.72, 20.097], [4.179, 2.232, 18.087], [1.219, 0.266, 17.946], [5.128, 9.899, 18.124], [8.859, 7.468, 16.512], [7.945, 4.404, 15.207], [10.109, 3.446, 16.645]]}, "structure_after_r2SCAN": {"cell_angstrom": [10.5, 10.5, 31.0], "elements": "Si Si Si O O Si O Si O O O O O Si O Si O Si O O O Si O O Si O O O O O Si Si Si O Si Si O Si O O O O Si O Si O O O O O Si Si O O O Si Si O O O Si O O Si O O O O O O O O O O Hf O Hf Hf Hf O O Hf O O O O O O Hf Hf O Hf Hf O O Hf Hf O O Hf Hf Hf O O O Hf O Hf O Hf Hf O O O O O Hf O O Hf O O O O O O O O O O Hf O O O O O Hf O O Hf O O O Hf O O O O O O O Mo O Mo Mo Ta O Mo O O O O Ta O O Mo Mo O O O O O O O O", "tags": "0111111110000101010111011111001000110011111001111100000000010000100101112111222211211221122121221212212121112212111211221111212112112221212222211111111111111111111111111111111", "positions_angstrom": [[6.223, 4.49, 6.725], [6.082, 4.357, 9.816], [8.446, 2.788, 10.594], [3.624, 2.178, 12.524], [8.914, 6.052, 12.339], [1.714, 5.474, 10.696], [0.856, 5.112, 9.396], [10.304, 6.888, 12.35], [0.975, 5.78, 12.13], [4.187, 0.811, 6.074], [7.568, 8.087, 6.176], [6.368, 3.982, 8.253], [7.666, 4.291, 5.977], [4.782, 6.027, 13.428], [9.73, 7.758, 7.657], [4.598, 0.915, 12.221], [4.166, 2.169, 8.268], [7.508, 0.752, 12.385], [9.373, 4.705, 7.911], [1.593, 9.713, 14.886], [4.295, 5.891, 18.55], [3.835, 8.634, 11.926], [4.89, 8.663, 6.529], [7.673, 2.184, 17.13], [7.463, 6.747, 12.464], [5.486, 5.855, 9.922], [7.222, 7.49, 11.052], [7.201, 10.404, 11.027], [3.679, 10.112, 8.368], [10.27, 10.38, 7.385], [7.506, 0.197, 9.451], [9.988, 9.17, 8.399], [6.169, 7.696, 6.985], [6.127, 0.39, 8.55], [5.959, 7.398, 10.058], [3.865, 3.637, 11.84], [9.416, 6.224, 5.628], [9.2, 7.764, 6.122], [9.937, 3.283, 10.316], [2.66, 4.207, 10.947], [4.244, 9.944, 12.803], [10.496, 7.873, 11.053], [1.425, 8.253, 10.356], [8.571, 9.499, 9.076], [10.389, 3.931, 8.924], [4.795, 8.348, 10.651], [8.149, 1.692, 9.427], [7.521, 4.108, 10.505], [2.328, 6.897, 10.179], [7.442, 7.762, 13.714], [9.216, 4.729, 6.281], [3.746, 9.859, 6.748], [6.428, 7.874, 8.608], [5.076, 3.48, 6.119], [2.205, 9.547, 6.207], [0.645, 10.102, 6.052], [0.906, 2.618, 6.382], [0.977, 9.071, 9.019], [0.717, 1.18, 5.58], [5.089, 3.482, 10.771], [3.995, 2.358, 6.648], [5.842, 6.102, 6.687], [2.51, 2.918, 6.256], [4.596, 0.791, 9.031], [4.503, 0.788, 10.61], [0.59, 2.769, 8.002], [10.373, 3.712, 5.705], [2.357, 9.069, 11.399], [10.183, 8.895, 5.356], [6.211, 5.765, 12.712], [6.042, 1.25, 12.882], [3.955, 7.323, 12.887], [9.949, 4.755, 23.78], [3.009, 9.167, 19.856], [8.275, 4.98, 20.179], [2.956, 4.28, 20.311], [1.2, 0.62, 24.073], [6.448, 8.528, 25.17], [2.944, 3.282, 25.172], [6.448, 10.002, 23.781], [4.817, 3.436, 21.687], [9.882, 2.258, 21.454], [6.448, 2.03, 23.588], [1.284, 0.937, 21.855], [8.238, 6.1, 21.947], [4.696, 1.985, 25.545], [1.198, 1.99, 25.545], [4.703, 0.844, 21.837], [6.444, 2.249, 21.547], [9.948, 3.284, 25.173], [2.95, 10.005, 23.787], [10.138, 7.436, 21.506], [6.445, 3.28, 25.172], [6.129, 7.241, 17.241], [1.198, 7.238, 25.546], [9.951, 8.532, 25.174], [1.244, 10.151, 20.218], [2.949, 2.032, 23.587], [0.985, 8.457, 17.213], [4.698, 0.618, 24.072], [4.696, 5.866, 24.066], [8.215, 10.07, 20.2], [6.451, 7.278, 23.583], [4.862, 6.306, 21.879], [8.194, 1.985, 25.544], [8.802, 8.864, 14.517], [6.612, 6.194, 19.974], [2.908, 2.483, 21.516], [8.199, 7.235, 25.539], [1.198, 5.871, 24.07], [6.611, 7.432, 21.534], [1.194, 4.432, 25.599], [6.348, 3.678, 19.637], [7.877, 9.408, 18.24], [1.088, 3.365, 21.641], [4.697, 4.426, 25.594], [0.984, 4.824, 20.162], [9.858, 6.21, 19.889], [9.954, 2.034, 23.589], [2.949, 8.53, 25.172], [8.305, 4.997, 17.984], [1.197, 5.537, 18.051], [8.394, 8.592, 21.468], [8.059, 0.846, 21.894], [8.196, 4.428, 25.595], [8.07, 3.426, 21.598], [9.951, 10.005, 23.786], [1.026, 5.978, 21.839], [9.832, 3.639, 19.898], [6.447, 4.752, 23.78], [4.549, 10.256, 20.07], [1.55, 3.046, 18.62], [4.7, 7.233, 25.539], [2.947, 7.282, 23.586], [9.959, 7.284, 23.586], [6.632, 9.519, 15.624], [8.197, 5.867, 24.068], [2.972, 1.26, 19.837], [2.945, 4.754, 23.784], [8.198, 0.616, 24.072], [4.7, 9.675, 25.597], [8.197, 9.677, 25.598], [1.2, 9.68, 25.602], [4.784, 5.084, 20.362], [8.366, 10.428, 13.457], [5.019, 6.208, 15.018], [0.927, 5.633, 15.339], [10.248, 7.869, 13.648], [3.337, 0.454, 16.53], [6.035, 4.095, 17.011], [2.007, 2.634, 16.199], [2.249, 9.49, 16.401], [3.261, 4.756, 16.402], [2.427, 1.823, 17.734], [9.491, 8.876, 17.498], [6.129, 2.45, 18.221], [10.054, 8.963, 19.359], [8.455, 3.877, 16.644], [3.835, 8.397, 16.25], [4.004, 4.658, 13.093], [6.106, 9.13, 20.602], [8.358, 2.085, 12.033], [4.91, 5.564, 16.829], [9.567, 10.088, 16.227], [0.916, 8.861, 21.589], [5.57, 8.849, 16.79], [1.4, 4.608, 16.574], [6.511, 1.158, 19.676], [9.846, 0.829, 20.051], [4.317, 2.309, 17.952], [1.378, 0.297, 17.923], [5.246, 10.038, 18.074], [8.948, 7.57, 16.482], [8.048, 4.614, 15.191], [10.214, 3.546, 16.557]]}, "run_times": ["melt and quench of 2 cells with the learned potential PET-MAD, 64 runs (175 atoms): 2,414 to 6,155 s each on 4 vCPUs (AMD EPYC, Intel Xeon).", "r²SCAN relaxation, 128 runs (175 atoms): 132 to 1,248 s each on 16 vCPUs (AMD EPYC, Intel Xeon).", "HSE06 single point, 4 runs (175 atoms): 655 to 1,782 s each on 16 vCPUs (AMD EPYC, Intel Xeon)."]}